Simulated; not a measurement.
{"formula": "Y3PdAu2In3", "space_group": "P-62m", "property": "Bader charges", "method": {"name": "r²SCAN, with Bader's analysis of the density", "program": "our DFT code", "known_error": "In our tests on over 100 crystals, our DFT code's and VASP's mean charges of an element differed by 0.01 e in the median, and by about 0.3 e at most, in perchlorates, where our DFT code's match a calculation with all the electrons."}, "notes": ["A Bader charge is not an oxidation state: in a salt it's usually smaller, and in an alloy it also counts how the atoms share the space.", "Our own script averages the atoms' charges, and gives any maximum of the density on a bond between two like atoms of a non-metal or metalloid to those atoms.", "Electrons between the atoms, as in an electride, count as an atom's unless the density has a maximum there.", "The values leave out spin–orbit coupling."], "structure": {"cell": {"a": 7.747, "c": 3.873}, "sites": [["Y", "3f", 0.4049, 0, 0], ["Pd", "1a", 0, 0, 0], ["Au", "2d", "1/3", "2/3", 0.5], ["In", "3g", 0.7451, 0, 0.5]], "relaxed_in": "r²SCAN", "starting_structure": "a calculated one from the Open Quantum Materials Database"}, "values": {"mean_charges_e": {"Y": 1.73, "Pd": -1.21, "Au": -1.8, "In": -0.13}, "mean_basin_volumes_Å3": {"Y": 15.9, "Pd": 22.8, "Au": 30.0, "In": 23.6}}, "ground_state": {"method": "r²SCAN", "program": "our DFT code", "energy_above_hull_meV_per_atom": 0, "magnetic_order": "none"}, "run_times": {"this_property": ["Our DFT code, r²SCAN single point with Bader charges (9 atoms, 637 k-points): 43 s on 4 vCPUs (AMD EPYC)."]}}